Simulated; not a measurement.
{"formula": "BeHI", "space_group": "Cmc2_1", "property": "band gap", "method": {"name": "HSE06, without phonons or spin–orbit coupling, but for the values that name the coupling", "program": "dft"}, "notes": ["HSE06's band edges were sought on its k-mesh, at points where the ground state's bands lie at or near their edges, and where its own levels pointed to a narrower gap. So a place that symmetry doesn't fix is usually taken from those bands, and is only rough.", "The change that spin–orbit coupling makes to the gap is from HSE06 made self-consistent with it.", "Coordinates of k are in the reciprocal axes of the conventional cell."], "values": {"band_gap_eV": 4.83, "gap_type": "indirect", "valence_top_at": "near k = (0.44, 0, 0)", "conduction_bottom_at": "zone-boundary point k = (0, 1, 0)", "least_direct_gap_eV": 5.13, "least_direct_gap_at": "near k = (0, 1, 0.06)", "band_gap_with_spin_orbit_eV": 4.71, "least_direct_gap_with_spin_orbit_eV": 4.87}, "structure": {"cell": {"a": 3.854, "b": 14.629, "c": 4.241}, "sites": [["Be", "4a", 0, 0.0489, 0], ["H", "4a", 0, 0.0352, 0.3334], ["I", "4a", 0, 0.3576, 0.3825]], "relaxed_in": "r²SCAN+rVV10", "starting_structure": "a guess, made by putting other elements into another crystal's structure, and relaxing or resizing it with learned potentials"}, "ground_state": {"method": "r²SCAN+rVV10", "program": "dft", "energy_above_hull_meV_per_atom": 0, "band_gap_eV": 4.33, "band_gap_with_spin_orbit_eV": 4.23, "magnetic_order": "none"}, "notes_on_the_results": {"on_the_method": {"known_error": "In our tests on ten ionic halides to which it gave 4 to 6 eV, HSE06 was 1.1 to 2.6 eV narrower than the measured band gap."}}, "run_times": {"this_property": ["HSE06 single point with band energies, 2 runs (6 atoms): 7 s (36 k-points, bands at 3 k-points) and 15 s (60 k-points, bands at 7 k-points) on 16 vCPUs.", "HSE06+SOC single point with band energies (6 atoms, 36 k-points, bands at 3 k-points): 25 s on 16 vCPUs (AMD EPYC).", "Together these used 13 vCPU-minutes."]}}